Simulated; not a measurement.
{"formula": "SrRh2SnAs", "space_group": "P4/nmm", "property": "Mössbauer parameters", "of": {"nucleus": "119Sn"}, "method": {"name": "r²SCAN", "program": "dft", "known_error": "In our tests its isomer shifts missed 27 measured ones by 0.12 mm/s on average, and its splittings were typically a quarter off, and too large for tin(II)."}, "notes": ["The parameters are for atoms at rest. Velocities are for the γ ray of 23.87 keV. The splitting has the sign of eQVzz, for the excited level's tabulated quadrupole moment Q of −132 mb (Stone, IAEA, INDC(NDS)-0833, 2021).", "The isomer shift is against CaSnO₃ or SnO₂, from the density at the nucleus by a straight line that is fitted to the measured shifts of 27 sites. How well it ranks similar crystals hasn't been tested.", "Spin–orbit coupling is left out, which can move the gradients at and beside Sn. In our tests it moved some heavy elements' by next to nothing, and Bi's in Bi₂Se₃ by over half."], "structure": {"origin_choice": 2, "cell": {"a": 4.32, "c": 10.751}, "sites": [["Sr", "2c", 0.25, 0.25, 0.2376], ["Rh", "2a", 0.75, 0.25, 0], ["Rh", "2c", 0.25, 0.25, 0.6487], ["Sn", "2b", 0.75, 0.25, 0.5], ["As", "2c", 0.25, 0.25, 0.877]], "relaxed_in": "r²SCAN", "starting_structure": "a calculated one from the Open Quantum Materials Database"}, "values": {"sites": {"Sn": {"isomer_shift_mm_per_s": 1.66, "quadrupole_splitting_mm_per_s": 1.06, "Vzz_1e21_V_per_m2": -12.7, "asymmetry": 0, "Vzz_axis": "along c"}}}, "ground_state": {"method": "r²SCAN", "program": "dft", "energy_above_hull_meV_per_atom": 23, "magnetic_order": "none"}, "notes_on_the_results": {"notes": ["By Löwdin's projections, Sn's valence shell holds 1.27 s and 2.67 p electrons, of which the p orbital along the axis of Vzz holds 1.02 electrons, and the two across it 0.83 each on average. These counts move charge from anions to cations, so they compare only between sites with like neighbours, and to about 0.03 electron. In our tests an imbalance of under 0.2 electron followed the gradient poorly. In a few test crystals an s electron was worth about +3.6 mm/s of shift, and a p electron −0.4."]}, "run_times": {"this_property": ["r²SCAN single point with electric field gradients, 2 runs (10 atoms): 11 s (968 k-points) and 16 s (1,960 k-points) on 16 vCPUs (AMD EPYC).", "r²SCAN single point (10 atoms, 432 k-points): 30 s on 4 vCPUs (AMD EPYC).", "Together these used 9.2 vCPU-minutes."]}}